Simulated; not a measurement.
{"formula": "BaGd2ZnO5", "space_group": "Pnma", "property": "magnetic ordering temperature, exchange couplings and magnons", "method": {"name": "r²SCAN fit to collinear orders' energies, with a classical Monte Carlo", "program": "The DFT code and UppASD 6.0.2", "known_error": "Our tests had too few crystals with such spins to give its error."}, "notes": ["These values belong to the calculated collinear order, which may well not be the real one, and another order would have others.", "The couplings are from the energies of collinear orders, with the relaxed crystal held. 12 runs were made, in cells of up to 72 atoms. The k-meshes have 8 to 16 points.", "The model leaves out anisotropy, which can hold a collinear order against a small gain.", "The Curie–Weiss temperature is much rougher than an ordering temperature, and can have the wrong sign where couplings compete.", "A coupling's neighbours are the number of such pairs that an atom of its first site has, on average.", "With the same couplings, quantum spins S would have mean-field and Curie–Weiss temperatures (S + 1)/S times as large as these classical ones.", "The model leaves out the spins' dipolar energy, which matters where they order at a few kelvin.", "An element's sites are numbered as they come in the structure.", "The remaining notes are on the crystal's structure and ground state.", "The gap in r²SCAN is typically 20 to 30% too narrow, by our tests.", "r²SCAN can choose the wrong magnetic order, or give one to a crystal that really has none."], "caution": "Some of these results are doubtful; see the notes after them.", "structure": {"cell": {"a": 12.468, "b": 5.768, "c": 7.15}, "sites": [["Ba", "4c", 0.0998, 0.25, 0.0764], ["Gd", "4c", 0.2075, 0.25, 0.6189], ["Gd", "4c", 0.4254, 0.25, 0.8987], ["Zn", "4c", 0.3498, 0.25, 0.3087], ["O", "4c", 0.4006, 0.25, 0.5699], ["O", "8d", 0.0654, 0.5049, 0.668], ["O", "8d", 0.2248, 0.0035, 0.3551]], "relaxed_in": "r²SCAN", "starting_structure": "a measured one from the Crystallography Open Database"}, "values": {"neel_temperature_K": null, "mean_field_temperature_K": null, "curie_weiss_temperature_K": -17, "model_keeps_the_order": false, "magnon_bandwidth_meV": null, "mean_spins_with_what_they_induce_μB": {"Gd1": 7.0, "Gd2": 7.0}, "chief_couplings": [{"pair": "Gd1–Gd2", "distance_Å": 3.37, "neighbours": 1, "spins": "opposed", "J_meV": -0.83}, {"pair": "Gd1–Gd2", "distance_Å": 3.52, "neighbours": 1, "spins": "parallel", "J_meV": -0.74}, {"pair": "Gd1–Gd2", "distance_Å": 3.68, "neighbours": 2, "spins": "opposed", "J_meV": -0.77}, {"pair": "Gd2–Gd2", "distance_Å": 3.73, "neighbours": 2, "spins": "opposed", "J_meV": -0.75}, {"pair": "Gd1–Gd1", "distance_Å": 4.71, "neighbours": 4, "spins": "parallel", "J_meV": -0.24}]}, "ground_state": {"method": "r²SCAN", "program": "dft", "energy_above_hull_meV_per_atom": 0, "magnetic_order": "antiferromagnetic", "kind_of_order_is_decided_in_this_method": false}, "notes_on_the_results": {"notes": ["They are fitted to E = −Σ J e·e over pairs of unit vectors, so a positive J favours parallel spins. There are 7 couplings, out to 5.8 Å, which take in those of longer bonds. Of the couplings, 2 are too small to tell from none, and taken as none. The fit misses the energies by 0.02 meV per spin, where those energies span 3.2 meV per spin.", "All of one atom's couplings add up to: Gd1 +0.68, Gd2 +3.15 meV. In such a sum each counts as positive where it favours this order. In the model, parallel spins lie 3.1 meV per spin above this order, with the structure held.", "Cooled in UppASD, the model ends in a spiral or canted state, 0.17 meV per spin below this order. That gain is 15.2% of the cooled state's energy. In that state the Gd1–Gd2 pairs at 3.52 Å that are parallel in this order have a mean cosine of −0.40, and the Gd1–Gd2 pairs at 3.68 Å that are opposed in this order have a mean cosine of −0.66.", "In a classical Monte Carlo (UppASD) the cooled state orders at 2.6 K, against 9.1 K in mean field. Since that state isn't the collinear order that was calculated, neither of its temperatures is given as a value. Many other orders have almost the same energy, and the order in which the simulated sample began may only be frozen in, so the Monte Carlo's figure is an upper bound.", "The remaining notes are on the crystal's structure and ground state.", "The magnetic order is undecided, since the lowest states are too close to rank with confidence."]}, "run_times": {"this_property": ["r²SCAN single point, 6 runs (36 atoms, 16 k-points, spin-polarised): 57 to 76 s each on 4 vCPUs (AMD EPYC), summing to 6.9 min.", "r²SCAN single point, 6 runs (spin-polarised): from 16 s (36 atoms, 16 k-points) to 40 s (72 atoms, 8 k-points) on 16 vCPUs (AMD EPYC), summing to 2.5 min.", "UppASD, classical Heisenberg Monte Carlo temperature scan with the model's ground state (8 spins and 28 couplings per cell, supercells of some thousands of spins): 24 s on 16 vCPUs (Intel Xeon).", "Together these used 73 vCPU-minutes."]}}